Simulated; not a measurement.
{"series": "the O 1s line of O that is bonded to three Hf and one W at an interface, from that of the monoclinic HfO₂(010) there, by the stack", "what_changes": "the stack, and the atom's own place and strain", "about": "These values are gathered from the members' own records, and the series may have further members that aren't given here. A pair of members is compared in the methods that have both. The methods disagree on it if two put it in opposite orders, each by more than any stated margin, and it's otherwise too close to tell if one is within that margin. Signs are counted likewise. A percentage is null where the mean size is within the margin. Agreement between methods doesn't show that they're right.", "quantities": [{"quantity": "its shift, in eV", "methods_and_checks": ["XPS binding energies by ΔSCF in VASP 6.6.1, with plane waves to 420 eV and PAW potentials, in the meta-GGA r²SCAN, the meta-GGA LAK and the GGA PBEsol, each self-consistent. A binding energy is the total energy with one core electron taken from one atom, less the ground state's, with the atoms held. The valence electrons relax about the hole. The hole is spherical and has no spin, and the other core electrons are frozen, so there are no multiplets, spin–orbit splittings, satellites or widths. The structures were relaxed beforehand in our DFT code's r²SCAN. The runs have the one k-point (¼, ¼, 0), 0.2 eV of Gaussian smearing and no spin. The electron goes to the Fermi level, so the cell stays neutral. The hole's periodic images are removed by this study's own model of a Gaussian charge between grounded plates, with the oxide's calculated optical permittivity. The metal's electrons screen the hole, partly on its own atom, whose gain is counted in the bands within about 1 eV of the Fermi level. Holes are made only in the metal and within about 5.5 Å of it, since in so small a cell a further one and its images can pull the oxide's conduction band down to the Fermi level. Each binding energy is calculated as a difference from the same line in a gas, and put on an absolute scale by the measured O 1s at 539.9 eV in H₂O (as given in Huang, J. Chem. Theory Comput., 20, 7990, 2024). A shift uses no measured value. Against measurements, this study's HSE06 values (r²SCAN's at metals) were off on average by 0.32 eV (28.4%) in 55 shifts of atoms at interfaces or defects (with the right sign in 50 of the 51 of 0.3 eV or more), 0.33 eV (12.1%) in 16 shifts between layers (with the right sign in 16 of the 16 of 0.3 eV or more) and 0.42 eV (42% of a typical shift of 1 eV) in 38 lines counted from another element's or from a metal's Fermi level. Our marks are 25% with nine right signs in ten for each of the first two groups, and 0.5 eV for the third. By those, the first misses. Without GeO₂'s values, whose miss led us to change Ge's PAW file, the first group was 0.29 eV (26.6%) off, and the first misses. 49 more measured values have no calculated one. A measured peak's assignment to a bonding is itself often inferred, and some were measured on another shell, as Ga's and Ge's 3d. Of the shifts in the first two groups, O's 12 were 0.50 eV (32.1%) off. As a test of the frozen core, HSE06's shifts between gas molecules were set against all-electron ΔSCF in PySCF: O 1s was, on average over 15 shifts, 0.02 eV (1%) off. Each value is one atom's, in one small model, and atoms of one bonding differ by a few tenths of an eV in a glass. The core is frozen but for the hole."], "members": [{"member": "O236 in a stack of monoclinic HfO₂(010) between W(110) electrodes, 2.1 Å into the monoclinic HfO₂(010) from the electrode's outer plane at interface 2", "note": "At a gate the oxide's mean line has the screening of up to three holes, which the metal screens unevenly, so it's uncertain by a few tenths of an eV.", "r²SCAN": -0.21, "LAK": -0.29, "PBEsol": -0.09}, {"member": "O78 in a stack of monoclinic HfO₂(010) between W(110) electrodes, 2.1 Å into the monoclinic HfO₂(010) from the electrode's outer plane at interface 1", "note": "At a gate the oxide's mean line has the screening of up to three holes, which the metal screens unevenly, so it's uncertain by a few tenths of an eV.", "r²SCAN": 0.33, "LAK": 0.27, "PBEsol": 0.38}], "agreement": {"margin": 0.1, "all methods": {"on_each_member's_sign": {"agree": 1, "disagree": 0, "too_close_to_tell": 1}, "on_each_pair's_order": {"agree": 1, "disagree": 0}}, "LAK against r²SCAN": {"on_each_member's_sign": {"agree": 2, "disagree": 0}, "on_each_pair's_order": {"agree": 1, "disagree": 0}, "mean_difference": -0.07, "mean_absolute_difference_as_percent_of_the_mean_size": 25.9, "mean_absolute_difference_in_changes_between_members_as_percent_of_their_mean_size": 3.7}, "PBEsol against r²SCAN": {"on_each_member's_sign": {"agree": 1, "disagree": 0, "too_close_to_tell": 1}, "on_each_pair's_order": {"agree": 1, "disagree": 0}, "mean_difference": 0.085, "mean_absolute_difference_as_percent_of_the_mean_size": 31.5, "mean_absolute_difference_in_changes_between_members_as_percent_of_their_mean_size": 13.0}}}]}